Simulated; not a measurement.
{"formula": "MgHf4S8", "space_group": "C2/m", "property": "Bader charges", "method": {"name": "r²SCAN, with Bader's analysis of the density", "program": "our DFT code", "known_error": "In our tests on over 100 crystals, our DFT code's and VASP's mean charges of an element differed by 0.01 e in the median, and by about 0.3 e at most, in perchlorates, where our DFT code's match a calculation with all the electrons."}, "notes": ["Sites are numbered by element in the order of the structure's list, and are given only where an element's atoms differ by 0.05 e or more.", "A Bader charge is not an oxidation state: in a salt it's usually smaller, and in an alloy it also counts how the atoms share the space.", "Our own script averages the atoms' charges, and gives any maximum of the density on a bond between two like atoms of a non-metal or metalloid to those atoms.", "Electrons between the atoms, as in an electride, count as an atom's unless the density has a maximum there.", "The values leave out spin–orbit coupling."], "caution": "The crystal's structure or ground state is in some doubt; see the notes after the results.", "values": {"mean_charges_e": {"Mg": 1.71, "Hf": 2.11, "S": -1.27}, "charges_of_unlike_sites_e": {"S1": -1.3, "S2": -1.16, "S3": -1.3}, "mean_basin_volumes_Å3": {"Mg": 5.8, "Hf": 12.5, "S": 27.8}}, "structure": {"cell": {"a": 12.427, "b": 7.2, "c": 8.743, "beta": 134.63}, "sites": [["Mg", "2a", 0, 0, 0], ["Hf", "4h", 0, 0.2575, 0.5], ["Hf", "4i", 0.2637, 0, 0.5224], ["S", "4i", 0.0275, 0, 0.7297], ["S", "4i", 0.4587, 0, 0.2536], ["S", "8j", 0.2124, 0.2427, 0.2567]], "relaxed_in": "r²SCAN", "starting_structure": "a calculated one from the Alexandria database"}, "ground_state": {"method": "r²SCAN", "program": "our DFT code", "energy_above_hull_meV_per_atom": 11, "magnetic_order": "none"}, "notes_on_the_results": {"notes": ["The remaining notes are on the crystal's structure and ground state.", "Learned potentials relaxed some other structures of this formula and put them higher, and DFT didn't calculate them, so one may still be lower."]}, "run_times": {"this_property": ["Our DFT code, r²SCAN single point with Bader charges (13 atoms, 7×7×7 k-mesh): 18 s on 16 vCPUs (AMD EPYC)."]}}